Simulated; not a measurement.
{"formula": "PNF2", "space_group": "Cmc2_1", "property": "point defect", "of": {"defect": "C on N's site"}, "method": {"name": "HSE06 supercell at one k-point, with the atoms held where r²SCAN+rVV10 left them after a search in PBEsol, and corrected for its size", "program": "VASP 6.6.1, with our DFT code for the band gap and the permittivities, and pydefect 0.10.1 for the correction"}, "notes": ["Charges from +1 to −1 were calculated, in a supercell of 64 atoms whose images lie 9.8 Å apart. There, at one mean-value k-point, away from Γ, VASP relaxed ten defect structures with PBEsol, and then, with r²SCAN+rVV10, the best at each charge that the defect held. A relaxation stops, often at its first step in the second functional, once it is predicted to gain under 4 meV more in the first or 8 meV in the second, and that gain is counted. One that runs out of steps may have up to 50 meV left. The size correction (after Kumagai and Oba) uses a static permittivity of 2.6 to 4.9 by axis.", "Only the nearest neighbours are listed, so longer bonds may be left out.", "The remaining notes are on the crystal's structure and ground state.", "The gap of a halide in r²SCAN+rVV10 is typically 25 to 35% too narrow, by our tests."], "caution": "Some of these results are doubtful; see the notes after them.", "values": {"host_band_gap_eV": 7.66, "stable_charges": [1, 0, -1], "transition_levels": [{"charges": "+1/0", "above_valence_band_eV": 0.64, "below_conduction_band_eV": 7.02}, {"charges": "0/-1", "above_valence_band_eV": 3.57, "below_conduction_band_eV": 4.09}]}, "structure": {"cell": {"a": 8.373, "b": 5.143, "c": 4.907}, "sites": [["P", "4a", 0, 0.144, 0], ["N", "4a", 0, 0.0999, 0.3135], ["F", "8b", 0.1399, 0.3279, 0.9304]], "relaxed_in": "r²SCAN+rVV10", "starting_structure": "a calculated one from the Materials Project"}, "ground_state": {"method": "r²SCAN+rVV10", "program": "our DFT code", "energy_above_hull_meV_per_atom": 0, "magnetic_order": "none"}, "notes_on_the_results": {"notes": ["VASP then ran HSE06 on three of the defect's structures and on the perfect cell, with the atoms held. Those are the states that were stable in r²SCAN or might become so, and the hybrid hasn't tested any other charge. The valence-band top is the perfect cell's highest level, moved by r²SCAN's step from its k-point to the true top, and the gap of 7.7 eV is HSE06's by our DFT code.", "As the Fermi level rises through the gap, the defect's charge goes from +1 to 0, then −1. (+1/0) lies 0.64 eV above the valence-band top and 7.02 eV below the conduction-band bottom. (0/−1) lies 3.57 eV above the valence-band top and 4.09 eV below the conduction-band bottom.", "Counting from the valence-band top, the study from r²SCAN+rVV10's energies, in the same gap, has (+1/0) at 0.66 eV; (0/−1) at 3.58 eV.", "At a charge of −1, it has 2 P at 1.59 Å, where N had 2 P at 1.55 Å. At a charge of 0, with one unpaired electron and 75% of the atoms' spin on one C, it has 2 P at 1.65 Å, where N had 2 P at 1.55 Å, and lies 0.4 Å off the site. At a charge of +1, it has 2 P at 1.67 Å, where N had 2 P at 1.55 Å, and lies 0.9 Å off the site.", "In the study in r²SCAN, the last hole at a charge of +1 is bound hardly more deeply, if at all, than one that traps itself in the perfect crystal, which gains 0.67 eV with its self-interaction avoided. So it may belong or pass to the host, and that charge may not be stable. HSE06 often makes so wide a gap too narrow, by a few tenths of an eV or, in the widest, by over 2 eV, so levels may lie further from one edge or both than is given, and one just inside the true gap may be missed."], "on_the_method": {"known_error": "Only two deep acceptors' levels were checked, which were 0.06 and 0.13 eV deeper than measured."}}, "run_times": {"this_property": ["Our DFT code, r²SCAN single point, 2 runs (8 atoms): 6 s (96 k-points) and 10 s (392 k-points) on 4 vCPUs (AMD EPYC).", "Our DFT code, r²SCAN single point with band energies, 2 runs (8 atoms, 96 k-points): 6 s (bands at 12 k-points) and 12 s (bands at 113 k-points) on 4 vCPUs (AMD EPYC).", "Our DFT code, HSE06 single point with band energies (8 atoms, 64 k-points, bands at 3 k-points): 26 s on 16 vCPUs (AMD EPYC).", "Our DFT code, r²SCAN single point with band energies (8 atoms, 180 k-points, bands at 4 k-points): 5 s on 4 vCPUs (AMD EPYC).", "Our DFT code, r²SCAN DFPT Γ-point phonons, permittivity and Born charges with their ground state (8 atoms, 96 k-points, further k-points of its own for the field's response): 13 s on 16 vCPUs (AMD EPYC).", "pydefect, finite-size charge corrections, 11 runs: 2 to 3 s each on 4 vCPUs (AMD EPYC), summing to 23 s.", "Its runs, timed or not, include those on the perfect crystal, and the semilocal search for the defect's structures."]}}